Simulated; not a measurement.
{"formula": "Rh5PdPt6", "space_group": "Immm", "property": "electric field gradients and quadrupole couplings", "method": {"name": "r²SCAN", "program": "our DFT code", "known_error": "These runs use our DFT code's usual PAW data, as the ground state did."}, "notes": ["The gradients are for atoms at rest. Vzz is the tensor's principal value of largest size. A coupling is the size of eQVzz/h, for the isotope's tabulated quadrupole moment Q (Stone, IAEA, INDC(NDS)-0833, 2021). A site's number counts its element's sites in the structure's order.", "Spin–orbit coupling is left out, which can move the gradients at and beside Pt. In our tests it moved some heavy elements' by next to nothing, and Bi's in Bi₂Se₃ by over half.", "The gradients are those of the magnetic state, whose order, uneven filling of the orbitals or slight distortion can give a site a gradient or an asymmetry that the structure's symmetry forbids. Where it makes a site's atoms differ, the largest is given. An NQR line leaves out the hyperfine field of that order, which would split it.", "The remaining notes are on the crystal's structure and ground state.", "The magnetic orders were compared without spin–orbit coupling, which is strong on Rh, and can change which is lowest.", "r²SCAN can give a metal moments that are too large, or that the real one lacks, and can choose the wrong order."], "caution": "Some of these results are doubtful; see the notes after them.", "structure": {"cell": {"a": 3.874, "b": 7.816, "c": 11.644}, "sites": [["Rh", "2a", 0, 0, 0], ["Rh", "4i", 0, 0, 0.331], ["Rh", "4j", 0.5, 0, 0.168], ["Pd", "2d", 0.5, 0, 0.5], ["Pt", "4h", 0, 0.2527, 0.5], ["Pt", "8l", 0, 0.2486, 0.167]], "relaxed_in": "r²SCAN", "starting_structure": "a calculated one from the Alexandria database"}, "values": {"sites": {"Rh1": {"Vzz_1e21_V_per_m2": -1.87, "asymmetry": 0.31}, "Rh2": {"Vzz_1e21_V_per_m2": -0.42, "asymmetry": 0.51}, "Rh3": {"Vzz_1e21_V_per_m2": -0.74, "asymmetry": 0.59}, "Pd": {"Vzz_1e21_V_per_m2": -0.63, "asymmetry": 0.7, "isotope": "105Pd", "quadrupole_coupling_size_MHz": 10.1, "highest_NQR_line_MHz": 2.8}, "Pt1": {"Vzz_1e21_V_per_m2": 0.51, "asymmetry": 0.93, "Vzz_axis": "along c"}, "Pt2": {"Vzz_1e21_V_per_m2": -0.79, "asymmetry": 0.7, "Vzz_axis": "at 20° to its shortest bond (to Rh)"}}}, "ground_state": {"method": "r²SCAN", "program": "our DFT code", "energy_above_hull_meV_per_atom": 12, "magnetic_order": "ferromagnetic"}, "notes_on_the_results": {"notes": ["At Pt1, a coarser mesh of k-points changes the gradient by 21%.", "At Pt2, a coarser mesh of k-points changes the gradient by 17%.", "By Löwdin's projections in our DFT code, Pt1's d orbitals hold 8.89 electrons, and dxy + dx²−y² − (dxz + dyz)/2 − dz² is +0.03, with z along the axis of Vzz; Pt2's d orbitals hold 8.88 electrons, and dxy + dx²−y² − (dxz + dyz)/2 − dz² is −0.02, with z along the axis of Vzz. These counts move charge from anions to cations, so they compare only between sites with like neighbours, and to about 0.03 electron. A positive imbalance makes Vzz more positive, but uneven p orbitals, which aren't counted, often outweigh it.", "The gradient at Pd, Pt1 and Pt2 is what is left of large parts that cancel. In our repeats of gradients over 0.3 × 10²¹ V/m² that passed our other checks, our DFT code's and VASP's sizes differed by over a quarter at 3 of 36 sites of Pd.", "At Rh1, Rh2, Rh3 and Pd, a coarser mesh of k-points may change the gradient by up to a quarter, or by 0.04 × 10²¹ V/m² where it is small.", "We haven't compared a gradient at Pt1 and Pt2 with measurement, so the known error doesn't cover it.", "Where the asymmetry is near 1, Vzz's sign and axis say little.", "The remaining notes are on the crystal's structure and ground state.", "Spin–orbit coupling takes the ground state's largest spin moment from 0.76 to 0.46 μB."]}, "run_times": {"this_property": ["Our DFT code, r²SCAN single point with electric field gradients (12 atoms, 1,080 k-points, spin-polarised): 69 s on 16 vCPUs (Intel Xeon).", "Our DFT code, r²SCAN single point with electric field gradients on a coarser k-mesh as a check (12 atoms, 540 k-points, spin-polarised): 77 s on 16 vCPUs (Intel Xeon).", "Our DFT code, r²SCAN single point (12 atoms, 540 k-points, spin-polarised): 86 s on 16 vCPUs (Intel Xeon).", "Together these used 62 vCPU-minutes."]}}